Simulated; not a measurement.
{"formula": "CoPdCl4", "space_group": "C2/c", "property": "electric field gradients and quadrupole couplings", "method": {"name": "r²SCAN+U+rVV10 (U = 2.3 eV on Co)", "program": "dft", "known_error": "In our tests on 74 crystals, none a known magnet or with a U, 83 quadrupole couplings lay typically 10% from the measured ones, but small ones can be far off, and in four salts with nearly degenerate d orbitals Fe's Mössbauer splittings were mostly 1.6 to 3 times too large."}, "notes": ["The gradients are for atoms at rest. Vzz is the tensor's principal value of largest size. A coupling is the size of eQVzz/h, for the isotope's tabulated quadrupole moment Q (Stone, IAEA, INDC(NDS)-0833, 2021). A site's number counts its element's sites in the structure's order.", "The gradients are those of the magnetic state, whose order, uneven filling of the orbitals or slight distortion can give a site a gradient or an asymmetry that the structure's symmetry forbids. Where it makes a site's atoms differ, the largest is given. An NQR line leaves out the hyperfine field of that order, which would split it.", "The remaining notes are on the crystal's structure and ground state.", "In our tests on five chlorides and bromides, the gap in r²SCAN with a U was up to 1.5 eV too narrow.", "r²SCAN+U+rVV10 can choose the wrong magnetic order, or give one to a crystal that really has none."], "caution": "Some of these results are doubtful; see the notes after them.", "values": {"sites": {"Co": {"Vzz_1e21_V_per_m2": 8.42, "asymmetry": 0.35, "isotope": "59Co", "quadrupole_coupling_size_MHz": 85.5, "highest_NQR_line_MHz": 18.1}, "Pd": {"Vzz_1e21_V_per_m2": null}, "Cl1": {"Vzz_1e21_V_per_m2": 10.9, "asymmetry": 0.47, "Vzz_axis": "towards a neighbouring Pd", "isotope": "35Cl", "quadrupole_coupling_size_MHz": 21.5, "highest_NQR_line_MHz": 11.1}, "Cl2": {"Vzz_1e21_V_per_m2": 17.0, "asymmetry": 0.8, "Vzz_axis": "towards a neighbouring Pd", "isotope": "35Cl", "quadrupole_coupling_size_MHz": 33.6, "highest_NQR_line_MHz": 18.5}}}, "structure": {"cell": {"a": 6.758, "b": 13.591, "c": 6.617, "beta": 118.3}, "sites": [["Co", "4e", 0, 0.0641, 0.25], ["Pd", "4e", 0, 0.5592, 0.25], ["Cl", "8f", 0.229, 0.0609, 0.6871], ["Cl", "8f", 0.2456, 0.1787, 0.2182]], "relaxed_in": "r²SCAN+U+rVV10 (U = 2.3 eV on Co)", "starting_structure": "a calculated one from the Alexandria database"}, "ground_state": {"method": "r²SCAN+U+rVV10", "program": "dft", "energy_above_hull_meV_per_atom": 49, "magnetic_order": "antiferromagnetic"}, "notes_on_the_results": {"notes": ["In 10²¹ V/m², Vzz comes out as −23.0 (asymmetry 0.01) at Pd. That isn't given as a value, since it's what is left of large parts that cancel, on which our codes have disagreed.", "By Löwdin's projections, Cl1's p orbital along the axis of Vzz holds 1.69 electrons, and the two across it 1.88 each on average; Cl2's p orbital along the axis of Vzz holds 1.62 electrons, and the two across it 1.91 each on average. These counts move charge from anions to cations, so they compare only between sites with like neighbours, and to about 0.03 electron. In our tests such counts followed large changes of a gradient, but not always those of about 10%.", "Where the asymmetry is near 1, Vzz's sign and axis say little.", "The remaining notes are on the crystal's structure and ground state.", "The electrons with a U may settle in several states, and this is the lowest that a search found in this cell."]}, "run_times": {"this_property": ["r²SCAN+U+rVV10 single point with electric field gradients (24 atoms, 96 k-points, spin-polarised): 1.9 min on 16 vCPUs (Intel Xeon).", "r²SCAN+U+rVV10 single point (24 atoms, 96 k-points, spin-polarised): 1.7 min on 16 vCPUs (Intel Xeon).", "Together these used 59 vCPU-minutes."]}}